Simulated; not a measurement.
{"material": "A free film of polar orthorhombic (Pca2₁) Hf0.5Zr0.5O2 with (110) faces, 16 layers of cations thick, at its crystal's own lattice, bare", "series": ["A free film of polar orthorhombic (Pca2₁) Hf0.5Zr0.5O2 with (110) faces, at its crystal's own lattice, bare. What changes is the thickness.", "A free film of a compound in the phase polar orthorhombic (Pca2₁) with (110) faces, 16 layers of cations thick, at its crystal's own lattice, bare. What changes is the compound.", "A free film of Hf0.5Zr0.5O2 with faces that come from the fluorite cube's {110}, 16 layers of cations thick, at its crystal's own lattice, bare. What changes is the phase and its face."], "method": "Plane-wave PAW DFT in VASP 6.6.1, with static nuclei and a 600 eV cutoff, on a neutral periodic film of Zr16Hf16O64 with 14 Å of vacuum and a dipole correction. It was cut from the crystal's r²SCAN+rVV10 structure (indexed on a cell of 5.249, 5.038 and 5.061 Å at 90.0°, 90.0° and 90.0°), with a face of 5.061 × 7.274 Å at 90.0°. Hf and Zr fill alternate planes, which cross the film. Energies are on a 2×1 k-mesh that is shifted off Γ. Levels are on a 2×2 one with Γ, which can miss a band's edge, and so are HSE06's energies, as differences from r²SCAN+rVV10's. One-shot HSE06 is HSE06's energy and levels on r²SCAN+rVV10's orbitals, without self-consistency. There is no vibrational energy, substrate or electrode. The learned potential PET-MAD, with an electrostatic term of ours, relaxed 237 arrangements of a face on 1 cut between the layers of cations, with the inside held, and then 10 whole films. It also relaxed 4 starts made from the forms that like films take at another thickness or strain, in a smaller cell or in a like compound, or from its own with Hf and Zr exchanged. With steps from PET-MAD, r²SCAN+rVV10 relaxed 1 structure. No larger cell was searched, and no other phase unless this film or a like one fell into it. Every atom was free, with no symmetry. The other functionals' values are single points on that structure and on its crystal's. By our own marks, a film keeps its phase if at most a twentieth of its middle layers' bonds break, as few are new, and as vectors they lie within 0.35 Å of the crystal's on average. A bond that moves by over 1.2 Å counts as broken.", "known_errors": ["r²SCAN+rVV10's bare surface energies, as means over Wulff shapes, against 17 measured on oxides, nearly all by calorimetry on powders: 28% off on average (our mark is 25%), and 7 are too large in size; the changes between them are 79% off (mark 50%), and 37 of 49 go the right way. This missed our marks. The measurements disagree too: monoclinic ZrO2 has 3.45 J/m² by its heat of solution (Radha et al., 2009), and 1.93 by that of adsorbing water (Drazin and Castro, 2015).", "r²SCAN+rVV10's shifts of the outer atoms, against 18 from diffraction on TiO2, Al2O3, MgO and ZnO: 64% off on average (our mark is 40%), and 12 are too large in size; 16 of 18 have the right sign. This missed our marks.", "The crystals' ionisation energies in HSE06, one-shot or self-consistent, against 9 from photoemission on oxides and GaN: 7% off on average (our mark is 10%), and 3 are too large in size; the changes between them are 71% off (mark 50%), and 24 of 27 go the right way. This missed our marks.", "A search with twice the effort, from another seed, found a lower form, by over 0.02 J/m², in 0 of 40 bare films that keep their phase. The largest gain was 0.00 J/m², or 0% of their mean surface energy.", "The records give the forms so found, but a film with no such start may have missed as much.", "In PBEsol, Quantum ESPRESSO's energies for each area differ from VASP's by 1.1% on average, in 82 of our bare films.", "On average over the 306 of our bare Hf0.5Zr0.5O2 films that had both, one-shot HSE06 differs from self-consistent HSE06 by 0.2% in the energy for each area, +0.05 eV (+0.6%) in the ionisation energy and +0.13 eV (+2.4%) in the gap."], "thickness_at_the_crystal's_density_nm": 2.91, "r²SCAN+rVV10_phase": "Of the 112 bonds that its middle has as cut, it has broken 0, and it has made 0 new. As vectors they lie 0.01 Å from the crystal's. The coordination there is 6.8. So it keeps its phase.", "energies": {"about": "The film's energy over that of its crystal, for the area of its two faces, so it's their mean.", "surface_energy_J_per_m2": {"r²SCAN+rVV10": 1.965, "r²SCAN": 1.722, "PBEsol": 1.594, "LDA": 1.792, "one-shot HSE06": 1.594, "spread_as_percent_of_the_main_value": 19}, "the_compound's_usual_phase": "monoclinic (P2₁/c)", "the_film's_energy_over_that_phase's_crystal_meV_per_cation": {"r²SCAN+rVV10": 321.6, "r²SCAN": 302.6, "PBEsol": 284.7, "LDA": 301.2, "one-shot HSE06": 295.7}, "its_own_crystal's_part_of_that_meV_per_cation": {"r²SCAN+rVV10": 39.3, "r²SCAN": 55.3, "PBEsol": 55.8, "LDA": 43.9, "one-shot HSE06": 66.7}}, "r²SCAN+rVV10_stress": {"about": "The film's stress beyond its crystal's, as the mean of its two faces. It's positive where a face would shrink, and x is along the cell's first axis.", "surface_stress_N_per_m": {"xx": -2.41, "yy": 0.94, "xy": -0.02}}, "r²SCAN+rVV10_polarisation": {"cations'_mean_shift_against_the_anions_along_x_y_and_the_normal_A": {"in_the_crystal": [-0.289, 0.0, 0.0], "in_the_film's_middle": [-0.289, 0.0, 0.0]}, "about_that_shift": "The film's is the crystal's, plus the mean change in each middle cation's offset from the centre of the 8 anions that are its nearest in the unstrained crystal.", "that_shift_in_the_middle_along_the_crystal's_as_percent_of_it": 100}, "levels_eV": {"the_top's_vacuum_over_the_bottom's": {"r²SCAN+rVV10": 0.01, "r²SCAN": 0.01, "PBEsol": 0.01, "LDA": 0.01}, "about_the_edges": "Against the vacuum beside each face. The film's own edges are its last filled and first empty levels, wherever in the film they lie. The crystal's edges are those of the bulk, placed by the mean potential at the middle layers' cations, so they leave out surface states and confinement.", "the_film's_own_edges": {"r²SCAN+rVV10": {"top": {"ionisation_energy": 5.82, "electron_affinity": 1.82}, "bottom": {"ionisation_energy": 5.83, "electron_affinity": 1.83}, "gap": 4.0}, "one-shot HSE06": {"top": {"ionisation_energy": 6.57, "electron_affinity": 1.37}, "bottom": {"ionisation_energy": 6.58, "electron_affinity": 1.38}, "gap": 5.2}}, "the_crystal's_edges": {"r²SCAN+rVV10": {"top": {"ionisation_energy": 6.15, "electron_affinity": 1.57}, "bottom": {"ionisation_energy": 6.16, "electron_affinity": 1.58}, "gap": 4.58}, "one-shot HSE06": {"top": {"ionisation_energy": 6.9, "electron_affinity": 1.07}, "bottom": {"ionisation_energy": 6.91, "electron_affinity": 1.08}, "gap": 5.83}}}, "r²SCAN+rVV10_structure": {"about": "Coordinations are Hoppe's effective ones, with their weighted bond lengths. An anion's charge is Bader's, with its hydrogens'. A face's anions are those down to 1.2 Å under its outer layer of cations.", "space_group_within_0.05_A": "P2_1", "its_cut_leaves_two_like_faces": true, "the_crystal": {"coordination": 6.8, "bond_A": 2.139, "bader_charge_e": 2.67, "anions": ["4 O on 3 cations at 2.11 Å, -1.33 e", "4 O on 4 cations at 2.18 Å, -1.34 e"]}, "layers_of_cations_from_the_top": {"coordination": [5.3, 6.6, 6.9, 6.8, 6.8, 6.8, 6.8, 6.8, 6.8, 6.8, 6.8, 6.8, 6.8, 6.9, 6.6, 5.3], "bond_A": [2.069, 2.133, 2.136, 2.14, 2.14, 2.14, 2.14, 2.14, 2.14, 2.14, 2.14, 2.14, 2.14, 2.136, 2.133, 2.069], "bader_charge_e": [2.59, 2.66, 2.67, 2.67, 2.67, 2.67, 2.67, 2.67, 2.67, 2.67, 2.67, 2.67, 2.67, 2.67, 2.66, 2.59]}, "spacings_between_them_A": [1.304, 2.217, 1.506, 2.094, 1.562, 2.066, 1.574, 2.063, 1.574, 2.066, 1.562, 2.094, 1.505, 2.217, 1.303], "their_changes_from_the_crystal's_percent": [-17.3, 7.7, -4.5, 1.7, -0.9, 0.4, -0.1, 0.2, -0.1, 0.3, -0.9, 1.7, -4.5, 7.7, -17.3], "each_face's_anions_and_any_foreign_ones_inside": {"top": ["1 O on 2 cations at 2.00 Å, -1.26 e", "4 O on 3 cations at 2.11 Å, -1.31 e"], "bottom": ["1 O on 2 cations at 2.00 Å, -1.26 e", "4 O on 3 cations at 2.11 Å, -1.31 e"]}, "cell_A": [[5.061, 0.0, 0.0], [0.0, 7.274, 0.0], [0.0, 0.0, 41.6]], "fractional_positions": {"O": "0.5086 0.6031 0.8319; 0.0698 0.2085 0.8313; 0.9910 0.5906 0.8275; 0.5814 0.0897 0.8190; 0.1012 0.8776 0.8003; 0.4942 0.3789 0.7813; 0.5987 0.7698 0.7789; 0.9907 0.3710 0.7788; 0.4973 0.0818 0.7455; 0.1064 0.6901 0.7451; 0.9958 0.0686 0.7426; 0.6113 0.5717 0.7238; 0.1100 0.3608 0.7133; 0.4976 0.8655 0.6942; 0.6053 0.2404 0.6921; 0.9978 0.8477 0.6921; 0.4978 0.5636 0.6577; 0.1079 0.1694 0.6575; 0.9974 0.5470 0.6549; 0.6145 0.0502 0.6358; 0.1132 0.8405 0.6261; 0.4982 0.3443 0.6072; 0.6081 0.7202 0.6048; 0.9983 0.3266 0.6047; 0.4980 0.0437 0.5701; 0.1082 0.6498 0.5700; 0.9978 0.0263 0.5675; 0.6135 0.5297 0.5486; 0.1130 0.3204 0.5387; 0.4980 0.8239 0.5199; 0.6081 0.2002 0.5174; 0.9982 0.8063 0.5172; 0.4983 0.5236 0.4827; 0.1083 0.1299 0.4825; 0.9980 0.5061 0.4801; 0.6135 0.0096 0.4612; 0.1134 0.8004 0.4513; 0.4979 0.3037 0.4324; 0.6083 0.6802 0.4300; 0.9980 0.2865 0.4298; 0.4985 0.0035 0.3952; 0.1083 0.6100 0.3951; 0.9983 0.9859 0.3927; 0.6137 0.4897 0.3738; 0.1147 0.2800 0.3641; 0.4977 0.7832 0.3450; 0.6083 0.1607 0.3424; 0.9979 0.7668 0.3423; 0.4982 0.4824 0.3079; 0.1058 0.0898 0.3078; 0.9979 0.4647 0.3058; 0.6106 0.9695 0.2866; 0.1115 0.7585 0.2761; 0.4961 0.2616 0.2573; 0.6067 0.6402 0.2549; 0.9976 0.2485 0.2545; 0.4912 0.9594 0.2211; 0.0990 0.5602 0.2210; 0.9946 0.9514 0.2186; 0.6017 0.4528 0.1996; 0.0810 0.2405 0.1809; 0.4912 0.7397 0.1724; 0.5696 0.1223 0.1686; 0.0086 0.7270 0.1681", "Zr": "0.7432 0.8236 0.8218; 0.2409 0.1329 0.7895; 0.7408 0.3174 0.7381; 0.2461 0.6097 0.6985; 0.7458 0.8005 0.6513; 0.2467 0.0895 0.6107; 0.7465 0.2805 0.5642; 0.2468 0.5692 0.5232; 0.7469 0.7606 0.4767; 0.2466 0.0494 0.4358; 0.7469 0.2406 0.3892; 0.2460 0.5297 0.3486; 0.7464 0.7205 0.3014; 0.2411 0.0127 0.2618; 0.7413 0.1975 0.2105; 0.2435 0.5065 0.1781", "Hf": "0.7597 0.3643 0.8201; 0.2470 0.6099 0.7898; 0.7501 0.8417 0.7346; 0.2464 0.0935 0.7018; 0.7487 0.3177 0.6483; 0.2478 0.5728 0.6138; 0.7481 0.7973 0.5610; 0.2480 0.0528 0.5263; 0.7480 0.2771 0.4736; 0.2483 0.5327 0.4389; 0.7479 0.7573 0.3861; 0.2490 0.0125 0.3516; 0.7466 0.2368 0.2982; 0.2506 0.4886 0.2654; 0.7472 0.7205 0.2101; 0.2601 0.9661 0.1798"}}, "run_times": ["a crystal's r²SCAN+rVV10 relaxation in VASP, with steps from PET-MAD, 2 runs (12 atoms): 219 to 255 s each on 16 vCPUs (AMD EPYC).", "a search of the faces with the learned potential PET-MAD, 2 runs (96 atoms): 130 to 200 s each on 16 vCPUs (AMD EPYC).", "a film's r²SCAN+rVV10 relaxation in VASP, with steps from PET-MAD (96 atoms): 1,531 s on 32 vCPUs (Intel Xeon).", "relaxations with the learned potential PET-MAD, 2 runs (96 atoms): 39 to 87 s each on 8 vCPUs (AMD EPYC, Intel Xeon).", "a film's single points in VASP, in r²SCAN+rVV10, r²SCAN, PBEsol and the LDA, with Bader's charges by critic2 (96 atoms): 1,742 s on 32 vCPUs (AMD EPYC).", "a film's one-shot HSE06 single point in VASP, after one in r²SCAN+rVV10 (96 atoms): 2,986 s on 32 vCPUs (AMD EPYC).", "a crystal's single points in VASP, in r²SCAN+rVV10, r²SCAN, PBEsol and the LDA, with Bader's charges by critic2 (12 atoms): 133 s on 8 vCPUs (AMD EPYC).", "a crystal's one-shot HSE06 single point in VASP, after one in r²SCAN+rVV10, 3 runs (12 atoms): 177 to 210 s each on 8 vCPUs (AMD EPYC).", "a crystal's single points in VASP, in r²SCAN+rVV10, r²SCAN, PBEsol and the LDA, with Bader's charges by critic2, 2 runs (12 atoms): 215 to 322 s each on 16 vCPUs (AMD EPYC)."]}